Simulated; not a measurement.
{"formula": "CuAlSiSe4", "space_group": "I-4", "property": "Seebeck coefficient against doping and temperature", "of": {"carriers": "holes"}, "method": {"name": "Boltzmann equation at a constant relaxation time, on r²SCAN's bands with spin–orbit coupling", "program": "The DFT code and BoltzTraP2 26.3.1", "known_error": "In our only tests with gaps over 1 eV in r²SCAN, on three oxides and TiCoSb, whose gaps reach 2.2 eV, it fell short of all 14 measured coefficients, typically by a third."}, "notes": ["BoltzTraP2 interpolated the bands from 385 k-points that symmetry leaves distinct, and misses further points near the edges by about 1 meV.", "Each mass is that of one parabolic band with as many holes and the same conductivity or Seebeck coefficient.", "The values without an axis are for grains of all orientations side by side.", "While one sign of carrier conducts, the coefficient depends on how the relaxation time changes with energy, and not on its length. The second set of values has scattering in proportion to the density of states, which in doped crystals missed measurements by more, nearly always falling short, and sometimes had the wrong sign.", "Doping only moves the Fermi level in the static crystal's bands, which is crude at 10²¹ per cm³. Phonon drag and polarons are left out, and whether the crystal can be so doped or so heated isn't calculated.", "The remaining notes are on the crystal's structure and ground state.", "r²SCAN puts Cu's and Ag's filled d levels too high, so such a compound's gap is typically 0.6 to 1.1 eV too narrow, and can close."], "caution": "Some of these results are doubtful; see the notes after them.", "values": {"net_doping_per_cm3": [1e+18, 1e+19, 1e+20, 1e+21], "seebeck_coefficient_microvolt_per_K": {"300 K": [759, 561, 363, 171], "600 K": [811, 612, 414, 214], "900 K": [837, 638, 440, 240]}, "seebeck_coefficient_with_scattering_by_density_of_states_microvolt_per_K": {"300 K": [669, 471, 281, 126], "600 K": [777, 578, 381, 190], "900 K": [821, 623, 425, 229]}, "seebeck_coefficient_by_axis_microvolt_per_K": {"a": {"300 K": [761, 563, 366, 173], "600 K": [815, 616, 418, 219], "900 K": [842, 644, 446, 246]}, "c": {"300 K": [754, 556, 359, 167], "600 K": [803, 605, 406, 206], "900 K": [825, 626, 428, 227]}}, "conductivity_over_relaxation_time_1e18_per_ohm_m_s": {"300 K": [0.015, 0.15, 1.5, 14], "600 K": [0.01, 0.1, 1.0, 9.6], "900 K": [0.0077, 0.077, 0.77, 7.3]}, "conductivity_over_relaxation_time_by_axis_1e18_per_ohm_m_s": {"a": {"300 K": [0.014, 0.14, 1.4, 13], "600 K": [0.01, 0.1, 1.0, 9.5], "900 K": [0.0078, 0.078, 0.77, 7.3]}, "c": {"300 K": [0.016, 0.16, 1.6, 14], "600 K": [0.011, 0.11, 1.1, 9.8], "900 K": [0.0077, 0.077, 0.76, 7.1]}}, "fermi_level_below_the_valence_band_top_eV": {"300 K": [-0.15, -0.1, -0.03, 0.03], "600 K": [-0.38, -0.26, -0.14, -0.01], "900 K": [-0.62, -0.44, -0.26, -0.08]}, "conductivity_mass_in_electron_masses": {"300 K": [1.9, 1.9, 1.9, 2.1], "600 K": [2.7, 2.7, 2.7, 2.9], "900 K": [3.6, 3.6, 3.7, 3.9]}, "seebeck_mass_in_electron_masses": {"300 K": [7.8, 7.8, 7.8, 7.4], "600 K": [5.8, 5.8, 5.8, 5.4], "900 K": [4.8, 4.8, 4.7, 4.5]}, "highest_power_factor_over_relaxation_time_1e10_W_per_m_K2_s": {"300 K": 40, "600 K": 44, "900 K": 42}, "doping_at_that_power_factor_per_cm3": {"300 K": 9e+20, "600 K": 1e+21, "900 K": 1e+21}, "seebeck_coefficient_at_that_power_factor_microvolt_per_K": {"300 K": 180, "600 K": 214, "900 K": 240}, "gap_of_these_bands_eV": 2.35}, "structure": {"cell": {"a": 5.627, "c": 10.281}, "sites": [["Cu", "2a", 0, 0, 0], ["Al", "2b", 0, 0, 0.5], ["Si", "2c", 0, 0.5, 0.25], ["Se", "8g", 0.2443, 0.2537, 0.367]], "relaxed_in": "r²SCAN", "starting_structure": "a calculated one, made by putting other elements into a structure from the Materials Project or the Crystallography Open Database and relaxing it with the learned potential PET-OMat"}, "ground_state": {"method": "r²SCAN", "program": "dft", "energy_above_hull_meV_per_atom": 9, "magnetic_order": "none"}, "notes_on_the_results": {"notes": ["The bands have a gap of 2.35 eV, against a gap of 2.37 eV without spin–orbit coupling.", "Within 0.3 eV of their top, the valence bands have maxima at Γ (one valley), at the zone-boundary point k = (0.5, 0.5, 0) (2 valleys, 0.01 eV lower), at Γ (one valley, 0.03 eV lower), at Γ (one valley, 0.16 eV lower) and further off at other points. Here k is in the reciprocal axes of the conventional cell. Valleys with a barrier of under 15 meV between them count as one.", "The highest power factor is sought among the dopings of 10¹⁷ to 10²¹ per cm³ that give the coefficient the carriers' own sign, and leave the Fermi level within 0.5 eV of the gap. At 600 and 900 K it is still rising at one of those limits."]}, "run_times": {"this_property": ["r²SCAN+SOC single point with band energies, 3 runs (7 atoms, 4×4×4 k-mesh): from 12 s (bands at 39 k-points) to 39 s (bands at 211 k-points) on 16 vCPUs (AMD EPYC), summing to 80 s.", "BoltzTraP2, band interpolation and Boltzmann transport (7 atoms, 18 bands, 385 irreducible k-points): 10 s on 4 vCPUs (Intel Xeon).", "BoltzTraP2, band interpolation and search for valleys (7 atoms, 18 bands, 385 irreducible k-points): 5 s on 4 vCPUs (Intel Xeon).", "Together these used 22 vCPU-minutes."]}}